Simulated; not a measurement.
{"formula": "Sr2MgSnO5", "space_group": "Cmc2_1", "property": "effective masses", "method": {"name": "r²SCAN without spin–orbit coupling or phonons, as the bare bands' conductivity masses, averaged over each edge's carriers at 300 K", "program": "The DFT code and BoltzTraP2 26.3.1", "known_error": "We have no test on bands as narrow as its holes', whose masses depend strongly on the functional, and whose real carriers often hop as small polarons, while in our tests the electrons' masses of 12 semiconductors were 8% off HSE06's."}, "notes": ["A carrier's mass is the harmonic mean over directions.", "The distance to the next band is the least at one k-point, among the states within 0.1 eV of the edge.", "Coordinates of k are in the reciprocal axes of the conventional cell.", "The remaining notes are on the crystal's structure and ground state.", "The gap in r²SCAN is typically 20 to 30% too narrow, by our tests."], "values": {"electron_mass_mₑ": 0.37, "electron_masses_by_direction_mₑ": {"along a": 0.32, "along b": 0.37, "along c": 0.44}, "electron_density_of_states_mass_mₑ": 0.36, "effective_density_of_conduction_states_at_300_K_per_cm3": 5.5e+18, "conduction_bottom_at": "Γ", "distance_to_the_next_conduction_band_eV": 0.94, "hole_mass_mₑ": 3.8, "hole_masses_by_direction_mₑ": {"along c": 2.5, "along b": 4.6, "along a": 6.2}, "hole_density_of_states_mass_mₑ": 3.5, "effective_density_of_valence_states_at_300_K_per_cm3": 1.6e+20, "valence_top_at": "zone-boundary point k = (0, 1, 0)", "distance_to_the_next_valence_band_eV": 0.07}, "structure": {"cell": {"a": 3.326, "b": 13.493, "c": 11.055}, "sites": [["Sr", "4a", 0, 0.0913, 0], ["Sr", "4a", 0, 0.1382, 0.3762], ["Mg", "4a", 0, 0.4681, 0.2242], ["Sn", "4a", 0, 0.2161, 0.6567], ["O", "4a", 0, 0.064, 0.6375], ["O", "4a", 0, 0.2747, 0.0297], ["O", "4a", 0, 0.3069, 0.2744], ["O", "4a", 0, 0.3667, 0.6795], ["O", "4a", 0, 0.4945, 0.8922]], "relaxed_in": "r²SCAN", "starting_structure": "a calculated one from the Alexandria database"}, "ground_state": {"method": "r²SCAN", "program": "dft", "energy_above_hull_meV_per_atom": 108, "magnetic_order": "none"}, "run_times": {"this_property": ["r²SCAN single point with band energies, 6 runs (18 atoms, 48 k-points): from 11 s (bands at 54 k-points) to 38 s (bands at 218 k-points) on 16 vCPUs (AMD EPYC), summing to 2.4 min.", "BoltzTraP2, band interpolation and Boltzmann transport (18 atoms, 7 bands, 496 irreducible k-points): 22 s on 4 vCPUs (AMD EPYC).", "Together these used 39 vCPU-minutes."]}}